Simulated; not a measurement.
{"formula": "La3Ru2Pd", "space_group": "P4/mmm", "property": "Mössbauer parameters", "of": {"nucleus": "99Ru"}, "method": {"name": "r²SCAN", "program": "dft", "known_error": "In our tests its isomer shifts missed 11 measured ones by 0.06 mm/s on average, of a range of 1.9."}, "notes": ["The parameters are for atoms at rest. Velocities are for the γ ray of 89.4 keV. The coupling is eQVzz, for the excited level's tabulated quadrupole moment Q of +231 mb (Stone, IAEA, INDC(NDS)-0833, 2021).", "The isomer shift is against Ru metal, from the density at the nucleus by a straight line that is fitted to the measured shifts of 11 sites. Four of those are complex ions, which we calculated in salts of our own choice. We haven't compared this nucleus's calculated couplings with measured ones."], "structure": {"cell": {"a": 3.511, "c": 11.211}, "sites": [["La", "1a", 0, 0, 0], ["La", "2g", 0, 0, 0.3232], ["Ru", "2h", 0.5, 0.5, 0.1642], ["Pd", "1d", 0.5, 0.5, 0.5]], "relaxed_in": "r²SCAN", "starting_structure": "a calculated one from the Alexandria database"}, "values": {"sites": {"Ru": {"isomer_shift_mm_per_s": -0.06, "quadrupole_coupling_mm_per_s": 0.11, "Vzz_1e21_V_per_m2": 1.36, "asymmetry": 0, "Vzz_axis": "along c"}}}, "ground_state": {"method": "r²SCAN", "program": "dft", "energy_above_hull_meV_per_atom": 107, "magnetic_order": "none"}, "notes_on_the_results": {"notes": ["By Löwdin's projections, Ru's d orbitals hold 7.48 electrons, and dxy + dx²−y² − (dxz + dyz)/2 − dz² is −0.12, with z along the axis of Vzz. These counts move charge from anions to cations, so they compare only between sites with like neighbours, and to about 0.03 electron. A positive imbalance makes Vzz more positive, but uneven p orbitals, which aren't counted, often outweigh it."]}, "run_times": {"this_property": ["r²SCAN single point with electric field gradients (6 atoms, 2,890 k-points): 25 s on 16 vCPUs (Intel Xeon).", "r²SCAN single point with electric field gradients (6 atoms, 1,296 k-points): 11 s on 4 vCPUs (AMD EPYC).", "r²SCAN single point (6 atoms, 588 k-points): 32 s on 4 vCPUs (Intel Xeon).", "Together these used 9.5 vCPU-minutes."]}}